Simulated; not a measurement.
{"formula": "Pb2(CO3)Br2", "space_group": "P4/mbm", "property": "elastic stiffness", "method": {"name": "r²SCAN, from the stresses under strains of about 1% with the atoms relaxed, at 0 K", "program": "dft", "known_error": "In our tests of r²SCAN on semiconductors and insulators without moments, the bulk modulus was typically 6% from the measured one (167 crystals), and the shear modulus 4%, mostly too high (57)."}, "notes": ["The constants are the independent ones, in Voigt's notation, with x along a and y in the plane of a and b.", "The first three moduli are a polycrystal's, as Hill's means of Reuss's and Voigt's bounds, and they give the sound speeds and the Debye temperature. The hydrostatic bulk modulus is a single crystal's, in the limit of zero pressure. The minimum conductivity is Cahill's estimate of what vibrations alone would carry in the same solid fully disordered, at high temperature, and isn't the crystal's.", "An elastically stable crystal can still have unstable vibrations.", "The values leave out spin–orbit coupling.", "The remaining notes are on the crystal's structure and ground state.", "The gap in r²SCAN is typically 20 to 30% too narrow, by our tests.", "With spin–orbit coupling a gap in r²SCAN is usually too narrow, so it needn't be nearer the real one than the gap without."], "caution": "Some of these results are doubtful; see the notes after them.", "values": {"bulk_modulus_GPa": 41.5, "shear_modulus_GPa": 14.2, "young_modulus_GPa": 38.3, "poisson_ratio": 0.35, "elastically_stable": true, "elastic_constants_GPa": {"C11": 67.6, "C12": 32.9, "C13": 22.7, "C33": 81.4, "C44": 6.5, "C66": 26.0}, "density_g_per_cm3": 6.57, "hydrostatic_bulk_modulus_GPa": 41.5, "bulk_modulus_bounds_GPa": [41.5, 41.5], "shear_modulus_bounds_GPa": [11.4, 17.0], "universal_anisotropy_index": 2.5, "bulk_over_shear_modulus": 2.92, "young_moduli_along_x_y_z_GPa": [49.7, 49.7, 71.1], "linear_compressibilities_along_x_y_z_per_TPa": [8.21, 8.21, 7.71], "longitudinal_sound_speed_km_per_s": 3.03, "transverse_sound_speed_km_per_s": 1.47, "mean_sound_speed_km_per_s": 1.65, "debye_temperature_K": 181, "minimum_lattice_thermal_conductivity_W_per_m_K": 0.45}, "measured": ["Measured on Pb2Br2CO3 (phase not stated): density 6.55 g/cm³ (single crystal, 288 K, synthetic tetragonal crystals, specific gravity)."], "structure": {"cell": {"a": 8.369, "c": 9.151}, "sites": [["Pb", "8k", 0.162, 0.662, 0.2498], ["C", "4g", 0.3243, 0.8243, 0], ["O", "4g", 0.2139, 0.7139, 0], ["O", "8k", 0.3735, 0.8735, 0.1243], ["Br", "4e", 0, 0, 0.2314], ["Br", "4h", 0.3485, 0.8485, 0.5]], "relaxed_in": "r²SCAN", "starting_structure": "a measured one from the Crystallography Open Database"}, "ground_state": {"method": "r²SCAN", "program": "dft", "energy_above_hull_meV_per_atom": 0, "magnetic_order": "none"}, "notes_on_the_results": {"notes": ["The crystal is so anisotropic that its polycrystal's shear modulus, and what follows from that, is only a rough guide."]}, "run_times": {"this_property": ["r²SCAN relaxation in a fixed cell for the elastic constants, 5 runs (32 atoms, 36 k-points): from 11 s (1 step) to 45 s (8 steps) on 16 vCPUs (AMD EPYC), summing to 2.6 min."]}}